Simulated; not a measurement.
{"material": "AgSbO₃/PbTiO₃ on AgSbO₃(001)", "family": "junctions of perovskite oxides", "design": {"substrate": "AgSbO3", "face": "001", "first": "AgSbO3", "second": "PbTiO3"}, "junction": "AgSbO₃/PbTiO₃ on AgSbO₃(001)", "structure": "perovskite", "substrate": "AgSbO₃", "face": "(001)", "method": {"program": "dft", "version": "0.2.0 for most permittivities and relaxations of superlattices", "settings": "PAW at 520 eV. Each layer is relaxed in r²SCAN as a strained bulk crystal. Its band edges are those of a dielectric-dependent hybrid, which is PBE0 with its share of exact exchange set once to the inverse of the layer's electronic permittivity in r²SCAN. r²SCAN adds the shifts from a finer k-mesh and from spin–orbit coupling. The potentials at the atoms of an r²SCAN superlattice line up the two layers, whose middles are held while the interfaces relax, and the barriers are the mean of its two interfaces'."}, "check_against_measurements": {"summary": "The barrier for holes was compared with five measured junctions (Schafranek et al., 2011; Treske et al., 2015; Baniecki et al., 2017; Kim et al., 2019; Hoffmann et al., 2026), which are too few for a verdict. Two of the five are photoemission values that their authors think 0.3 and 0.4 eV too small, and two more junctions were left out since laboratories disagree. Its mean error was 0.58 eV in a value, more than the measured values' mean size of 0.34 eV, and 0.43 eV in a change between two junctions, which beats predicting no change (0.73 eV) only through one of the five. Two barriers calculated as 1.1 eV were measured as 0.16 and 0.30 eV, and one calculated as −0.54 eV as 0.15 eV. HSE06, which hadn't been chosen beforehand, did better on the same five, with 0.37 eV in a value and 0.16 eV in a change. The barrier for electrons did worse than predicting no change, with a mean error of 1.2 eV on six junctions, whose values were derived from valence offsets and gaps, or from tunnelling fits that their authors call underestimates (Kim et al., 2017 and 2019; Cho et al., 2021). Alloys and the gaps are unchecked.", "properties": {"barrier for holes": {"bar": "missed, with too few cases, an error in a change of 0.43 eV, against a bar of 0.35 and 0.73 for predicting no change, and an error in a value of 0.58 eV, against a bar of 0.17", "least_change_taken_as_resolved": "0.75 eV"}}, "failed": {"barrier for electrons": "an error in a change of 0.83 eV, against a bar of 0.13 and 0.27 for predicting no change"}}, "warnings": "An alloy is one small ordered cell, the interfaces are undoped, and the atoms don't vibrate. Whether a layer could be grown, or would relax its strain, separate or take another structure, is untested. Each bulk layer keeps a centre of inversion, so a ferroelectric is calculated unpolarised. The superlattice's free planes can polarise. In five junctions with a titanate, barring their moves in the plane changed the r²SCAN line-up by up to 0.05 eV. Relaxed in the DFT code's r²SCAN, eleven alloys' lattice constants lay from 0.1% below to 0.8% above the interpolated ones, so an alloy's strains can be out by that much. Two B cations in equal amounts are in rock-salt order, whose gap may be far from a random alloy's. The layers share an AO plane at one interface and a BO₂ plane at the other, and the barriers are the mean of the two. Those planes leave no charge even where the cations' valences differ, so any electron gas is left out.", "definitions": "The barrier for electrons is the second layer's conduction edge less the first's, and that for holes is the first's valence edge less the second's. Of the four methods, the last is the result, and the only one that the check against measurements speaks of. The substrate only sets the lattice in the plane. Strain is positive under tension, against a lattice that in an alloy is interpolated linearly between calculated ones.", "barriers_from_the_first_layer_into_the_second_eV": {"r²SCAN": {"electrons": 1.754, "holes": -0.14}, "HSE06": {"electrons": 2.253, "holes": -0.687}, "dielectric-dependent hybrid": {"electrons": 2.024, "holes": -0.646}, "that hybrid with spin–orbit coupling": {"electrons": 1.98, "holes": -0.576}}, "calculated_alignment": "staggered (type II)", "layers": [{"material": "AgSbO₃", "is_an_ordered_model_of_an_alloy": false, "strains_along_the_cell_vectors_in_the_plane_percent": [0.0, 0.0], "principal_strains_in_the_plane_percent": [-0.0, -0.0], "strain_along_the_growth_percent": 0.02, "mean_bonds_A": {"Sb–O": 1.999}, "mean_B_O_B_angles_degrees": {"in the plane": 155.1, "across the plane": 155.3}, "electronic_permittivity_r2scan": 6.02, "share_of_exact_exchange": 0.166, "orbitals_of_the_edges_r2scan": {"valence": {"O 2s": 0.007, "O 2p": 0.34, "Sb 5p": 0.006, "Ag 4d": 0.645}, "conduction": {"O 2s": 0.175, "O 2p": 0.364, "Sb 5s": 0.211, "Ag 5s": 0.16, "Ag 4d": 0.089}}, "gap_eV": {"r²SCAN": 0.19, "HSE06": 1.049, "dielectric-dependent hybrid": 1.058, "that hybrid with spin–orbit coupling": 1.001}, "structure_before_relaxing_A": {"symbols": ["O", "O", "O", "O", "O", "O", "O", "O", "O", "O", "O", "O", "Sb", "Sb", "Sb", "Sb", "Ag", "Ag", "Ag", "Ag"], "cell": [[5.521, 0.0, 0.0], [0.0, 5.521, 0.0], [0.0, 0.0, 7.808]], "positions": [[1.242225, 1.518275, -0.195197], [4.002725, 1.242225, 0.195197], [1.518275, 4.278775, -0.195197], [4.278775, 4.002725, 0.195197], [0.276054, 0.0, 1.952], [2.484446, 2.7605, 1.952], [1.518275, 1.242225, 4.099197], [4.278775, 1.518275, 3.708803], [1.242225, 4.002725, 4.099197], [4.002725, 4.278775, 3.708803], [-0.276054, 0.0, 5.856], [3.036554, 2.7605, 5.856], [0.0, 0.0, 0.0], [2.7605, 2.7605, 0.0], [0.0, 0.0, 3.904], [2.7605, 2.7605, 3.904], [2.7605, 0.0, 1.952], [0.0, 2.7605, 1.952], [2.7605, 0.0, 5.856], [0.0, 2.7605, 5.856]]}, "structure_after_relaxing_A": {"symbols": ["O", "O", "O", "O", "O", "O", "O", "O", "O", "O", "O", "O", "Sb", "Sb", "Sb", "Sb", "Ag", "Ag", "Ag", "Ag"], "cell": [[5.521, 0.0, 0.0], [0.0, 5.521, 0.0], [0.0, 0.035049, 7.809825]], "positions": [[1.162077, 1.632699, 7.508293], [3.922577, 1.162849, 0.301533], [1.598423, 4.393199, 7.508293], [4.358923, 3.923349, 0.301533], [0.427172, 0.008762, 1.952456], [2.333328, 2.769262, 1.952456], [1.598423, 1.180374, 4.206445], [4.358923, 1.615175, 3.60338], [1.162077, 3.940874, 4.206445], [3.922577, 4.375675, 3.60338], [5.093828, 0.026286, 5.857369], [3.187672, 2.786786, 5.857369], [0.0, -0.0, -0.0], [2.7605, 2.7605, -0.0], [0.0, 0.017524, 3.904913], [2.7605, 2.778024, 3.904913], [2.757828, 0.008762, 1.952456], [0.002672, 2.769262, 1.952456], [2.763172, 0.026286, 5.857369], [-0.002672, 2.786786, 5.857369]]}}, {"material": "PbTiO₃", "is_an_ordered_model_of_an_alloy": false, "strains_along_the_cell_vectors_in_the_plane_percent": [-0.77, -0.77], "principal_strains_in_the_plane_percent": [-0.77, -0.77], "strain_along_the_growth_percent": 0.8, "mean_bonds_A": {"Ti–O": 1.966}, "mean_B_O_B_angles_degrees": {"in the plane": 171.2, "across the plane": 179.8}, "electronic_permittivity_r2scan": 7.59, "share_of_exact_exchange": 0.132, "orbitals_of_the_edges_r2scan": {"valence": {"O 2p": 0.728, "Pb 6s": 0.269}, "conduction": {"Ti 3d": 0.999}}, "gap_eV": {"r²SCAN": 1.804, "HSE06": 2.615, "dielectric-dependent hybrid": 2.436, "that hybrid with spin–orbit coupling": 2.404}, "structure_before_relaxing_A": {"symbols": ["O", "O", "O", "O", "O", "O", "O", "O", "O", "O", "O", "O", "Ti", "Ti", "Ti", "Ti", "Pb", "Pb", "Pb", "Pb"], "cell": [[5.521, 0.0, 0.0], [0.0, 5.521, 0.0], [0.0, 0.0, 7.905715]], "positions": [[1.242225, 1.518275, -0.197635], [4.002725, 1.242225, 0.197635], [1.518275, 4.278775, -0.197635], [4.278775, 4.002725, 0.197635], [0.276061, 0.0, 1.976429], [2.484439, 2.7605, 1.976429], [1.518275, 1.242225, 4.150493], [4.278775, 1.518275, 3.755223], [1.242225, 4.002725, 4.150493], [4.002725, 4.278775, 3.755223], [-0.276061, 0.0, 5.929286], [3.036561, 2.7605, 5.929286], [0.0, 0.0, 0.0], [2.7605, 2.7605, 0.0], [0.0, 0.0, 3.952858], [2.7605, 2.7605, 3.952858], [2.7605, 0.0, 1.976429], [0.0, 2.7605, 1.976429], [2.7605, 0.0, 5.929286], [0.0, 2.7605, 5.929286]]}, "structure_after_relaxing_A": {"symbols": ["O", "O", "O", "O", "O", "O", "O", "O", "O", "O", "O", "O", "Ti", "Ti", "Ti", "Ti", "Pb", "Pb", "Pb", "Pb"], "cell": [[5.521, 0.0, 0.0], [0.0, 5.521, 0.0], [0.0, -0.000561, 7.931781]], "positions": [[1.273481, 1.486468, 7.929686], [4.033981, 1.273471, 0.002096], [1.487019, 4.246968, 7.929686], [4.247519, 4.033971, 0.002096], [0.003285, -0.00014, 1.982945], [2.757215, 2.76036, 1.982945], [1.487019, 1.27319, 3.967986], [4.247519, 1.486749, 3.963795], [1.273481, 4.03369, 3.967986], [4.033981, 4.247249, 3.963795], [5.517715, -0.000421, 5.948836], [2.763785, 2.760079, 5.948836], [0.0, -0.0, 0.0], [2.7605, 2.7605, 0.0], [-0.0, -0.000281, 3.965891], [2.7605, 2.760219, 3.965891], [2.760271, -0.00014, 1.982945], [0.000229, 2.76036, 1.982945], [2.760729, -0.000421, 5.948836], [-0.000229, 2.760079, 5.948836]]}}], "superlattice": {"thicknesses_A": {"AgSbO₃": 21.5, "PbTiO₃": 25.8}, "atoms_held": [1, 3, 6, 8, 11, 14, 17, 20, 23, 26, 29, 31, 34, 36, 39, 42, 45, 48, 51, 53, 56, 59, 63, 66, 70, 73, 76, 79, 82, 85, 89, 92, 95, 98, 102, 105, 108, 111, 115, 118], "structure_before_relaxing_A": {"symbols": ["O", "O", "O", "O", "O", "O", "O", "O", "O", "O", "O", "O", "O", "O", "O", "O", "O", "O", "O", "O", "O", "O", "O", "O", "O", "O", "O", "O", "O", "O", "O", "O", "O", "Sb", "Sb", "Sb", "Sb", "Sb", "Sb", "Sb", "Sb", "Sb", "Sb", "Sb", "Ag", "Ag", "Ag", "Ag", "Ag", "Ag", "Ag", "Ag", "Ag", "Ag", "Ag", "O", "O", "O", "O", "O", "O", "O", "O", "O", "O", "O", "O", "O", "O", "O", "O", "O", "O", "O", "O", "O", "O", "O", "O", "O", "O", "O", "O", "O", "O", "O", "O", "O", "O", "O", "O", "O", "O", "O", "Ti", "Ti", "Ti", "Ti", "Ti", "Ti", "Ti", "Ti", "Ti", "Ti", "Ti", "Ti", "Ti", "Pb", "Pb", "Pb", "Pb", "Pb", "Pb", "Pb", "Pb", "Pb", "Pb", "Pb", "Pb", "Pb"], "cell": [[5.521, 0.0, 0.0], [0.0, 5.521, 0.0], [0.0, 0.094562, 47.255307]], "positions": [[1.162077, 1.692212, 46.953775], [1.162077, 1.632699, 7.508293], [1.162077, 1.667748, 15.318118], [3.922577, 1.197898, 8.111358], [3.922577, 1.232947, 15.921183], [1.598423, 4.452712, 46.953775], [1.598423, 4.393199, 7.508293], [1.598423, 4.428248, 15.318118], [4.358923, 3.958398, 8.111358], [4.358923, 3.993447, 15.921183], [0.427172, 0.008762, 1.952456], [0.427172, 0.043811, 9.762281], [0.427172, 0.07886, 17.572106], [2.333328, 2.769262, 1.952456], [2.333328, 2.804311, 9.762281], [2.333328, 2.83936, 17.572106], [1.598423, 1.180374, 4.206445], [1.598423, 1.215423, 12.01627], [1.598423, 1.250472, 19.826095], [4.358923, 1.615175, 3.60338], [4.358923, 1.650224, 11.413205], [4.358923, 1.685273, 19.22303], [1.162077, 3.940874, 4.206445], [1.162077, 3.975923, 12.01627], [1.162077, 4.010972, 19.826095], [3.922577, 4.375675, 3.60338], [3.922577, 4.410724, 11.413205], [3.922577, 4.445773, 19.22303], [5.093828, 0.026286, 5.857369], [5.093828, 0.061335, 13.667194], [3.187672, 2.786786, 5.857369], [3.187672, 2.821835, 13.667194], [3.187672, 2.856884, 21.477019], [0.0, 0.0, -0.0], [0.0, 0.035049, 7.809825], [0.0, 0.070098, 15.61965], [2.7605, 2.795549, 7.809825], [2.7605, 2.830598, 15.61965], [0.0, 0.017524, 3.904913], [0.0, 0.052573, 11.714738], [0.0, 0.087622, 19.524563], [2.7605, 2.778024, 3.904913], [2.7605, 2.813073, 11.714738], [2.7605, 2.848122, 19.524563], [2.757828, 0.008762, 1.952456], [2.757828, 0.043811, 9.762281], [2.757828, 0.07886, 17.572106], [0.002672, 2.769262, 1.952456], [0.002672, 2.804311, 9.762281], [0.002672, 2.83936, 17.572106], [2.763172, 0.026286, 5.857369], [2.763172, 0.061335, 13.667194], [5.518328, 2.786786, 5.857369], [5.518328, 2.821835, 13.667194], [5.518328, 2.856884, 21.477019], [1.273481, 1.583274, 23.457869], [1.273481, 1.582713, 31.38965], [1.273481, 1.582152, 39.321431], [4.033981, 1.369716, 23.46206], [4.033981, 1.369155, 31.393841], [4.033981, 1.368594, 39.325622], [4.033981, 1.273471, 0.002096], [1.487019, 4.343774, 23.457869], [1.487019, 4.343213, 31.38965], [1.487019, 4.342652, 39.321431], [4.247519, 4.130216, 23.46206], [4.247519, 4.129655, 31.393841], [4.247519, 4.129094, 39.325622], [4.247519, 4.033971, 0.002096], [0.003285, 0.096105, 25.442909], [0.003285, 0.095544, 33.37469], [0.003285, 0.094983, 41.306471], [2.757215, 2.856605, 25.442909], [2.757215, 2.856044, 33.37469], [2.757215, 2.855483, 41.306471], [1.487019, 1.369435, 27.42795], [1.487019, 1.368874, 35.359731], [1.487019, 1.368313, 43.291512], [4.247519, 1.582994, 27.423759], [4.247519, 1.582433, 35.35554], [4.247519, 1.581872, 43.287321], [1.273481, 4.129935, 27.42795], [1.273481, 4.129374, 35.359731], [1.273481, 4.128813, 43.291512], [4.033981, 4.343494, 27.423759], [4.033981, 4.342933, 35.35554], [4.033981, 4.342372, 43.287321], [5.517715, 0.096385, 21.477019], [5.517715, 0.095824, 29.4088], [5.517715, 0.095263, 37.340581], [5.517715, 0.094702, 45.272362], [2.763785, 2.856324, 29.4088], [2.763785, 2.855763, 37.340581], [2.763785, 2.855202, 45.272362], [0.0, 0.096245, 23.459964], [0.0, 0.095684, 31.391745], [0.0, 0.095123, 39.323526], [2.7605, 2.856745, 23.459964], [2.7605, 2.856184, 31.391745], [2.7605, 2.855623, 39.323526], [2.7605, 2.7605, -0.0], [0.0, 0.095964, 27.425855], [0.0, 0.095403, 35.357636], [0.0, 0.094842, 43.289417], [2.7605, 2.856464, 27.425855], [2.7605, 2.855903, 35.357636], [2.7605, 2.855342, 43.289417], [2.760271, 0.096105, 25.442909], [2.760271, 0.095544, 33.37469], [2.760271, 0.094983, 41.306471], [0.000229, 2.856605, 25.442909], [0.000229, 2.856044, 33.37469], [0.000229, 2.855483, 41.306471], [2.760729, 0.096385, 21.477019], [2.760729, 0.095824, 29.4088], [2.760729, 0.095263, 37.340581], [2.760729, 0.094702, 45.272362], [5.520771, 2.856324, 29.4088], [5.520771, 2.855763, 37.340581], [5.520771, 2.855202, 45.272362]]}, "structure_after_relaxing_A": {"symbols": ["O", "O", "O", "O", "O", "O", "O", "O", "O", "O", "O", "O", "O", "O", "O", "O", "O", "O", "O", "O", "O", "O", "O", "O", "O", "O", "O", "O", "O", "O", "O", "O", "O", "Sb", "Sb", "Sb", "Sb", "Sb", "Sb", "Sb", "Sb", "Sb", "Sb", "Sb", "Ag", "Ag", "Ag", "Ag", "Ag", "Ag", "Ag", "Ag", "Ag", "Ag", "Ag", "O", "O", "O", "O", "O", "O", "O", "O", "O", "O", "O", "O", "O", "O", "O", "O", "O", "O", "O", "O", "O", "O", "O", "O", "O", "O", "O", "O", "O", "O", "O", "O", "O", "O", "O", "O", "O", "O", "O", "Ti", "Ti", "Ti", "Ti", "Ti", "Ti", "Ti", "Ti", "Ti", "Ti", "Ti", "Ti", "Ti", "Pb", "Pb", "Pb", "Pb", "Pb", "Pb", "Pb", "Pb", "Pb", "Pb", "Pb", "Pb", "Pb"], "cell": [[5.521, 0.0, 0.0], [0.0, 5.521, 0.0], [0.0, 0.094562, 47.255307]], "positions": [[1.272045, 1.561777, 47.053756], [1.162077, 1.632699, 7.508293], [1.148832, 1.677347, 15.350201], [3.922577, 1.197898, 8.111358], [3.90964, 1.227078, 15.926279], [1.478766, 4.296615, 47.040997], [1.598423, 4.393199, 7.508293], [1.596704, 4.432926, 15.302], [4.358923, 3.958398, 8.111358], [4.365737, 3.982624, 15.893474], [0.396866, -0.048557, 1.984108], [0.427172, 0.043811, 9.762281], [0.387746, 0.015566, 17.563619], [2.42832, 2.751655, 1.974356], [2.333328, 2.804311, 9.762281], [2.358512, 2.925302, 17.562433], [1.609097, 1.170736, 4.194361], [1.598423, 1.215423, 12.01627], [1.63907, 1.221982, 19.670749], [4.381671, 1.635703, 3.602922], [4.358923, 1.650224, 11.413205], [4.377182, 1.714814, 19.225501], [1.146595, 3.930748, 4.204407], [1.162077, 3.975923, 12.01627], [1.140711, 3.999884, 19.848019], [3.900719, 4.400562, 3.616435], [3.922577, 4.410724, 11.413205], [3.866746, 4.510604, 19.361371], [5.090813, 0.030991, 5.865543], [5.093828, 0.061335, 13.667194], [3.188762, 2.783459, 5.86189], [3.187672, 2.821835, 13.667194], [3.018539, 2.806933, 21.458688], [0.008768, -0.010621, 0.044214], [0.0, 0.035049, 7.809825], [-0.006144, 0.067331, 15.613969], [2.7605, 2.795549, 7.809825], [2.759223, 2.835404, 15.612922], [-0.003836, 0.019713, 3.922107], [0.0, 0.052573, 11.714738], [0.008705, 0.096449, 19.512844], [2.760475, 2.783501, 3.916498], [2.7605, 2.813073, 11.714738], [2.756313, 2.850858, 19.510127], [2.782674, 0.043509, 1.899086], [2.757828, 0.043811, 9.762281], [2.755049, 0.075704, 17.562361], [0.00771, 2.775537, 1.89629], [0.002672, 2.804311, 9.762281], [0.006492, 2.846336, 17.569757], [2.757535, 0.024725, 5.857532], [2.763172, 0.061335, 13.667194], [5.520351, 2.782508, 5.858797], [5.518328, 2.821835, 13.667194], [5.540876, 2.820241, 21.653073], [1.3356, 1.476421, 23.44273], [1.273481, 1.582713, 31.38965], [1.26593, 1.529554, 39.288662], [4.063568, 1.442085, 23.601362], [4.033981, 1.369155, 31.393841], [4.020508, 1.373606, 39.336619], [3.984549, 1.207968, 0.127479], [1.308181, 4.215826, 23.385722], [1.487019, 4.343213, 31.38965], [1.376178, 4.262296, 39.31323], [4.054075, 4.272379, 23.555135], [4.247519, 4.129655, 31.393841], [4.158345, 4.168288, 39.336623], [4.266595, 3.968771, 0.147625], [-0.01515, 0.072696, 25.444504], [0.003285, 0.095544, 33.37469], [-0.018032, 0.074739, 41.316843], [2.629669, 2.886971, 25.446662], [2.757215, 2.856044, 33.37469], [2.637503, 2.792293, 41.293366], [1.326023, 1.48493, 27.450547], [1.487019, 1.368874, 35.359731], [1.320333, 1.456498, 43.359299], [4.092187, 1.473101, 27.400747], [4.247519, 1.582433, 35.35554], [4.071136, 1.424658, 43.226835], [1.301143, 4.200536, 27.471964], [1.273481, 4.129374, 35.359731], [1.303606, 4.186947, 43.332155], [4.060822, 4.271285, 27.420635], [4.033981, 4.342933, 35.35554], [4.090989, 4.230823, 43.222453], [5.290265, 0.213337, 21.460258], [5.447777, 0.109335, 29.415007], [5.517715, 0.095263, 37.340581], [5.323676, 0.042581, 45.30435], [2.720183, 2.847917, 29.413435], [2.763785, 2.855763, 37.340581], [2.845354, 2.805754, 45.269004], [0.090515, 0.081931, 23.481422], [0.0, 0.095684, 31.391745], [0.070609, 0.123927, 39.295017], [2.86364, 2.832097, 23.479254], [2.7605, 2.856184, 31.391745], [2.828778, 2.883931, 39.343066], [2.7525, 2.782468, 0.119598], [0.108411, 0.08523, 27.434869], [0.0, 0.095403, 35.357636], [0.059529, 0.129912, 43.23742], [2.857567, 2.850167, 27.431966], [2.7605, 2.855903, 35.357636], [2.849182, 2.907756, 43.349982], [2.95447, 0.067962, 25.464879], [2.760271, 0.095544, 33.37469], [2.914765, 0.20842, 41.305132], [0.185244, 2.83729, 25.422046], [0.000229, 2.856044, 33.37469], [0.17322, 2.939961, 41.30148], [2.81642, 0.060386, 21.666234], [2.895068, 0.089345, 29.415825], [2.760729, 0.095263, 37.340581], [2.821175, 0.223202, 45.246668], [5.652255, 2.839627, 29.405559], [5.520771, 2.855763, 37.340581], [5.629407, 2.915045, 45.245317]]}}, "run_times": ["r²SCAN relaxation of a strained layer in the DFT code, 4 runs (20 atoms): 26 to 69 s each on 16 vCPUs (AMD EPYC, Intel Xeon).", "r²SCAN bands and permittivity of a strained layer in the DFT code, 2 runs (20 atoms): 71 to 319 s each on 16 vCPUs (AMD EPYC, Intel Xeon).", "r²SCAN, HSE06, dielectric-dependent hybrid and spin–orbit levels of a strained layer in the DFT code, 2 runs (20 atoms): 135 to 171 s each on 16 vCPUs (AMD EPYC, Intel Xeon).", "r²SCAN relaxation of the superlattice (120 atoms): 613 s on 16 vCPUs (Intel Xeon)."]}